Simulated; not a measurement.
{"formula": "La2Pt4Zn3In", "space_group": "P-4m2", "property": "relaxed structure and formation energy", "method": {"name": "r²SCAN", "program": "our DFT code", "known_error": "On alloys and other crystals with few anions or none in our tests, it missed measured formation enthalpies by 0.05 eV per atom and volumes by 1.5% on average. Its competing phases and elements may have used any of our builds. Put on one zero, their energies agreed within 0.13 meV per atom in nine of ten, but about one magnetic run in fifty ended in another state."}, "notes": ["A learned potential took the relaxation's first steps, and DFT finished it. No distortion of lower symmetry was looked for, except any that an order of spins or orbitals brings, so the crystal may be unstable against one.", "The values with spin–orbit coupling rest on a further run, with no atom moved. All the others leave it out. In our tests on six compounds, our DFT code and VASP differed by 0.01 eV per atom on average in the coupling's effect on the formation energy.", "The hull is built from a list of measured and predicted phases of these elements, in the same method. Most of those were relaxed by a learned potential and then loosely by DFT, which in a few left the potential's cell as it was.", "In our tests the cohesive energies of 22 transition metals missed by 0.4 eV per atom on average, and a compound carries its elements' errors in proportion.", "The states at the Fermi level are averaged over about 0.1 eV.", "A label such as Pt1 counts that element's sites, in the structure's order.", "The formation energy is relative to double hcp La, fcc Pt, hcp Zn and tetragonal In.", "Our list of phases has no other structure of this formula, so none was compared."], "values": {"formation_energy_eV_per_atom": -0.879, "energy_above_hull_meV_per_atom": 41, "cohesive_energy_eV_per_atom": 4.62, "band_gap_eV": 0.0, "states_at_fermi_level_per_eV_per_atom": 0.47, "unenhanced_sommerfeld_coefficient_mJ_per_K2_per_mol_of_atoms": 1.1, "density_g_per_cm3": 11.38, "volume_Å3_per_atom": 19.97, "magnetic_order": "none", "formation_energy_with_spin_orbit_eV_per_atom": -0.856, "band_gap_with_spin_orbit_eV": 0.0, "states_at_fermi_level_with_spin_orbit_per_eV_per_atom": 0.5, "dimensions_of_bonding": 3, "is_polar": false, "nearest_neighbours_Å": {"Pt–Zn": 2.5, "Pt–In": 2.69, "La–Zn": 3.25}, "neighbours": {"La": "6 Zn (4 at 3.25 and 2 at 3.60 Å), 8 Pt (4 at 3.25 and 4 at 3.38 Å) and 2 In at 3.60 Å", "Pt1 and Pt2": "4 Zn at 2.53 Å, 4 Pt at 3.00 Å and 4 La at 3.38 Å [distorted cuboctahedron]", "Pt3": "3 Zn (1 at 2.50 and 2 at 2.69 Å), 2 In at 2.69 Å and 4 La at 3.25 Å", "Zn1": "4 Pt at 2.69 Å, 4 In at 3.00 Å and 4 La at 3.60 Å [distorted cuboctahedron]", "Zn2": "5 Pt (1 at 2.50 and 4 at 2.53 Å) and 4 La at 3.25 Å", "In": "4 Pt at 2.69 Å, 4 Zn at 3.00 Å and 4 La at 3.60 Å [distorted cuboctahedron]"}, "lowest_mixture_of_other_formulas": [{"formula": "LaPt3Zn2", "space_group": "P6/mmm", "share_of_atoms": 0.471, "formation_energy_eV_per_atom": -0.927, "structure_is_by_analogy": true}, {"formula": "LaPt2Zn4", "space_group": "P4_2/mnm", "share_of_atoms": 0.25, "formation_energy_eV_per_atom": -0.74, "structure_is_from": "Alexandria"}, {"formula": "LaPtIn", "space_group": "P-62m", "share_of_atoms": 0.214, "formation_energy_eV_per_atom": -1.104, "structure_is_from": "the Materials Project"}, {"formula": "La2Pt3In4", "space_group": "Pnma", "share_of_atoms": 0.064, "formation_energy_eV_per_atom": -0.954, "structure_is_by_analogy": true}], "energy_above_that_mixture_meV_per_atom": 41}, "structure": {"cell": {"a": 4.247, "c": 11.074}, "sites": [["La", "2g", 0, 0.5, 0.2375], ["Pt", "1a", 0, 0, 0], ["Pt", "1b", 0.5, 0.5, 0], ["Pt", "2g", 0, 0.5, 0.6496], ["Zn", "1c", 0.5, 0.5, 0.5], ["Zn", "2g", 0, 0.5, 0.8753], ["In", "1d", 0, 0, 0.5]], "relaxed_in": "r²SCAN", "before_relaxation": {"source": "a calculated one from the Alexandria database", "space_group": "P-4m2", "cell": {"a": 4.269, "c": 11.184}, "sites": [["La", "2g", 0, 0.5, 0.2381], ["Pt", "1a", 0, 0, 0], ["Pt", "1b", 0.5, 0.5, 0], ["Pt", "2g", 0, 0.5, 0.6504], ["Zn", "1c", 0.5, 0.5, 0.5], ["Zn", "2g", 0, 0.5, 0.8743], ["In", "1d", 0, 0, 0.5]]}}, "notes_on_the_results": {"notes": ["No lower state came from starting with parallel or opposed spins."]}, "run_times": {"relaxation_and_ground_state": ["The learned potential PET-MAD, first guess at the structure, which DFT may not use (10 atoms): 15 s on 4 vCPUs (AMD EPYC).", "Our DFT code, r²SCAN single point, 8 runs (10 atoms): from 14 s (196 k-points, light settings) to 38 s (432 k-points) on 4 vCPUs (AMD EPYC), summing to 3.2 min.", "Our DFT code, r²SCAN single point, 4 runs (20 atoms, spin-polarised, light settings): from 21 s (98 k-points) to 38 s (108 k-points) on 16 vCPUs (AMD EPYC), summing to 1.8 min.", "Our DFT code, r²SCAN relaxation (10 atoms, 196 k-points, 4 steps): 10 s on 16 vCPUs (AMD EPYC).", "Our DFT code, r²SCAN single point with band energies (10 atoms, 256 k-points, bands at 121 k-points): 16 s on 16 vCPUs (AMD EPYC).", "Our DFT code, r²SCAN single point with density of states (10 atoms, 147 k-points, 1,176-point k-mesh for the density of states): 19 s on 16 vCPUs (AMD EPYC).", "Our DFT code, r²SCAN+SOC single point with density of states (10 atoms, 147 k-points, 1,176-point k-mesh for the density of states): 44 s on 16 vCPUs (AMD EPYC).", "Together these used 67 vCPU-minutes."]}}